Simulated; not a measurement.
{"formula": "RbKGeI4", "space_group": "I4mm", "property": "effective masses", "method": {"name": "r²SCAN+rVV10 without spin–orbit coupling or phonons, as the bare bands' conductivity masses, averaged over each edge's carriers at 300 K", "program": "The DFT code and BoltzTraP2 26.3.1", "known_error": "In our tests against HSE06 with spin–orbit coupling, r²SCAN's mean masses were 8% off for the electrons of 12 semiconductors and 13% off for the holes of nine, which were mostly too light."}, "notes": ["A carrier's mass is the harmonic mean over directions.", "The distance to the next band is the least at one k-point, among the states within 0.1 eV of the edge.", "Spin–orbit coupling on its heavy atoms can change the masses markedly.", "Values are capped at 50 mₑ. A heavier mass is only rough, and the interpolation's noise can make it far too light.", "Coordinates of k are in the reciprocal axes of the conventional cell.", "The remaining notes are on the crystal's structure and ground state.", "With spin–orbit coupling a gap in r²SCAN+rVV10 is usually too narrow, so it needn't be nearer the real one than the gap without."], "caution": "The crystal's structure or ground state is in some doubt; see the notes after the results.", "values": {"electron_mass_mₑ": 0.18, "electron_masses_by_direction_mₑ": {"in the ab plane": 0.12, "along c": 13}, "electron_density_of_states_mass_mₑ": 0.8, "effective_density_of_conduction_states_at_300_K_per_cm3": 1.8e+19, "conduction_bottom_at": "zone-boundary point k = (0.5, 0.5, 0)", "distance_to_the_next_conduction_band_eV": 0.0, "hole_mass_mₑ": 0.12, "hole_masses_by_direction_mₑ": {"in the ab plane": 0.08, "along c": "over 50"}, "hole_density_of_states_mass_mₑ": 0.49, "effective_density_of_valence_states_at_300_K_per_cm3": 8.6e+18, "valence_top_at": "zone-boundary point k = (0.5, 0.5, 0)", "distance_to_the_next_valence_band_eV": 1.07}, "structure": {"cell": {"a": 5.771, "c": 17.996}, "sites": [["Rb", "2a", 0, 0, 0], ["K", "2a", 0, 0, 0.2752], ["Ge", "2a", 0, 0, 0.639], ["I", "2a", 0, 0, 0.4691], ["I", "2a", 0, 0, 0.8029], ["I", "4b", 0, 0.5, 0.1396]], "relaxed_in": "r²SCAN+rVV10", "starting_structure": "a calculated one from the Alexandria database"}, "ground_state": {"method": "r²SCAN+rVV10", "program": "dft", "energy_above_hull_meV_per_atom": 54, "magnetic_order": "none"}, "notes_on_the_results": {"notes": ["Holes, whose edge lies at the zone-boundary point k = (0.5, 0.5, 0): 0.080 mₑ in the ab plane and 1900 along c, with a harmonic mean of 0.12. Their density-of-states mass, with all bands and valleys, is 0.49 mₑ. At the edge's own wavevector, the next band lies 1.17 eV lower. Among the states within 0.1 eV of the edge, that vertical distance falls to about 1.07 eV.", "The remaining notes are on the crystal's structure and ground state.", "At its size, the gap in r²SCAN+rVV10 is typically 20 to 40% too narrow, by our tests, and can be under half the real one."]}, "run_times": {"this_property": ["r²SCAN+rVV10 single point with band energies, 2 runs (7 atoms, 32 k-points): 19 s (bands at 27 k-points) and 35 s (bands at 68 k-points) on 4 vCPUs (Intel Xeon).", "r²SCAN+rVV10 single point with band energies, 4 runs (7 atoms, 32 k-points): from 17 s (bands at 257 k-points) to 36 s (bands at 216 k-points) on 16 vCPUs (Intel Xeon), summing to 1.8 min.", "BoltzTraP2, band interpolation and Boltzmann transport (7 atoms, 3 bands, 544 irreducible k-points): 8 s on 4 vCPUs (AMD EPYC).", "Together these used 33 vCPU-minutes."]}}